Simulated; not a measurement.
{"formula": "Bi2ScS4Br", "space_group": "C2/m", "property": "Bader charges", "method": {"name": "r²SCAN+rVV10, with Bader's analysis of the density", "program": "our DFT code", "known_error": "In our tests on over 100 crystals, our DFT code's and VASP's mean charges of an element differed by 0.01 e in the median, and by about 0.3 e at most, in perchlorates, where our DFT code's match a calculation with all the electrons."}, "notes": ["Sites are numbered by element in the order of the structure's list, and are given only where an element's atoms differ by 0.05 e or more.", "A Bader charge is not an oxidation state: in a salt it's usually smaller, and in an alloy it also counts how the atoms share the space.", "Our own script averages the atoms' charges, and gives any maximum of the density on a bond between two like atoms of a non-metal or metalloid to those atoms.", "The values leave out spin–orbit coupling.", "The remaining notes are on the crystal's structure and ground state.", "Without spin–orbit coupling, the gap in r²SCAN+rVV10 of a compound of Pb, Bi or Po can be far wider than the real one, as it is in PbTe and Bi₂Te₃.", "With spin–orbit coupling a gap in r²SCAN+rVV10 is usually too narrow, so it needn't be nearer the real one than the gap without."], "structure": {"cell": {"a": 12.499, "b": 3.859, "c": 8.808, "beta": 115.72}, "sites": [["Bi", "4i", 0.2134, 0, 0.7383], ["Sc", "2a", 0, 0, 0], ["S", "4i", 0.1585, 0, 0.3097], ["S", "4i", 0.3819, 0, 0.0575], ["Br", "2d", 0, 0.5, 0.5]], "relaxed_in": "r²SCAN+rVV10", "starting_structure": "a calculated one, made by putting other elements into a structure from the Materials Project or the Crystallography Open Database and relaxing it with the learned potential PET-OMat"}, "values": {"mean_charges_e": {"Bi": 1.4, "Sc": 1.88, "S": -1.01, "Br": -0.62}, "charges_of_unlike_sites_e": {"S1": -0.92, "S2": -1.1}, "mean_basin_volumes_Å3": {"Bi": 21.9, "Sc": 10.2, "S": 26.5, "Br": 31.3}}, "ground_state": {"method": "r²SCAN+rVV10", "program": "our DFT code", "energy_above_hull_meV_per_atom": 1, "magnetic_order": "none"}, "run_times": {"this_property": ["Our DFT code, r²SCAN+rVV10 single point with Bader charges (8 atoms, 240 k-points): 13 s on 4 vCPUs (AMD EPYC)."]}}